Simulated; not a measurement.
{"formula": "NiO2", "space_group": "P-3m1", "property": "point defect", "of": {"defect": "O vacancy"}, "method": {"name": "DD-RSH-CAM supercell at one k-point, with the atoms held where r²SCAN+rVV10 left them after a search in PBEsol, and corrected for its size", "program": "VASP 6.6.1, with our DFT code for the band gap and the permittivities, and pydefect 0.10.1 for the correction", "known_error": "Seven anion vacancies' levels were 0.2 eV from measured ones on average."}, "notes": ["Charges from +2 to −2 were calculated, in a supercell of 72 atoms whose images lie 9.6 Å apart. There, at one mean-value k-point, away from Γ, VASP relaxed eleven defect structures with PBEsol, and then, with r²SCAN+rVV10, the best at each charge that the defect held. A relaxation stops, often at its first step in the second functional, once it is predicted to gain under 4 meV more in the first or 8 meV in the second, and that gain is counted. One that runs out of steps may have up to 50 meV left. The size correction (after Kumagai and Oba) uses a static permittivity of 4.5 to 17.9 by axis.", "VASP then ran DD-RSH-CAM on three of the defect's structures and on the perfect cell, with the atoms held. Those are the states that were stable in r²SCAN or might become so, and the hybrid hasn't tested any other charge. The valence-band top is the perfect cell's highest level, moved by r²SCAN's step from its k-point to the true top, and the gap of 2.9 eV is DD-RSH-CAM's by our DFT code. DD-RSH-CAM's share of exact exchange falls from 100% at short range to 10% at long range, which is the inverse of the crystal's electronic permittivity, and is half way between at 0.3 Å. Where a band edge is made of d levels whose shell isn't full, DD-RSH-CAM's gap can be far too wide: by 1 to 3 eV in the monoxides from MnO to NiO (Liu et al., 2020, J. Phys.: Condens. Matter 32, 015502). In our tests it is 0.7 eV too wide in TiO₂, whose shell is empty, and in LiCoO₂, whose cobalt has no moment, it is 6.5 eV where HSE06 gives 4.2.", "The host's Ni may turn high-spin beside a defect, which wasn't sought, so lower states may have been missed.", "The remaining notes are on the crystal's structure and ground state.", "The gap in r²SCAN+rVV10 is typically 20 to 30% too narrow, by our tests."], "caution": "Some of these results are doubtful; see the notes after them.", "values": {"stable_charges": null, "transition_levels": null}, "structure": {"cell": {"a": 2.772, "c": 4.335}, "sites": [["Ni", "1a", 0, 0, 0], ["O", "2d", "1/3", "2/3", 0.2168]], "relaxed_in": "r²SCAN+rVV10", "starting_structure": "a calculated one from the Materials Project"}, "ground_state": {"method": "r²SCAN+rVV10", "program": "our DFT code", "energy_above_hull_meV_per_atom": 19, "magnetic_order": "none"}, "notes_on_the_results": {"notes": ["Its levels in DD-RSH-CAM aren't settled, since not every run finished soundly.", "Counting from the valence-band top, the study from r²SCAN+rVV10's energies, in HSE06's gap of 2.5 eV, has (+1/0) at 0.93 eV; (0/−1) at 1.79 eV. That puts (+1/0) 1.55 eV and (0/−1) 0.69 eV below HSE06's conduction-band bottom.", "These further numbers aren't settled. By DD-RSH-CAM's own states, at 0 and −1, the charge is −1 throughout the gap."]}, "run_times": {"this_property": ["Our DFT code, r²SCAN DFPT permittivity and Born charges with their ground state (3 atoms, 847 k-points, further k-points of its own for the field's response): 15 s on 4 vCPUs (AMD EPYC).", "Our DFT code, RPA@r²SCAN dielectric matrix at one q-point with its ground state (3 atoms, 18 k-points, 259 empty bands, 150 eV screening cutoff): 2 s on 4 vCPUs (AMD EPYC).", "Our DFT code, DD-RSH-CAM single point (3 atoms, 600 k-points): 10 s on 16 vCPUs (AMD EPYC).", "Our DFT code, DD-RSH-CAM's screened stand-in single point with band energies (3 atoms, 600 k-points, bands at 5 k-points): 26 s on 16 vCPUs (AMD EPYC).", "Our DFT code, r²SCAN single point, 2 runs (3 atoms): 4 s (384 k-points) and 4 s (1,521 k-points) on 4 vCPUs (AMD EPYC).", "Our DFT code, r²SCAN single point with band energies, 3 runs (3 atoms): from 4 s (384 k-points, bands at 256 k-points) to 4 s (756 k-points, bands at 4 k-points) on 4 vCPUs (AMD EPYC), summing to 12 s.", "Our DFT code, HSE06 single point with band energies (3 atoms, 600 k-points, bands at 5 k-points): 29 s on 16 vCPUs (AMD EPYC).", "Our DFT code, r²SCAN DFPT Γ-point phonons, permittivity and Born charges with their ground state (3 atoms, 847 k-points, further k-points of its own for the field's response): 17 s on 4 vCPUs (AMD EPYC).", "pydefect, finite-size charge corrections, 13 runs: 2 to 3 s each on 4 vCPUs, summing to 32 s.", "Its runs, timed or not, include those on the perfect crystal, and the semilocal search for the defect's structures."]}}